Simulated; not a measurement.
{"formula": "TiFePd2", "space_group": "P4/mmm", "property": "electric field gradients and quadrupole couplings", "method": {"name": "r²SCAN", "program": "our DFT code", "known_error": "In our tests on 74 crystals, none a known magnet or with a U, 83 quadrupole couplings lay typically 10% from the measured ones, but small ones can be far off, and in four salts with nearly degenerate d orbitals Fe's Mössbauer splittings were mostly 1.6 to 3 times too large."}, "notes": ["The gradients are for atoms at rest. Vzz is the tensor's principal value of largest size. A coupling is the size of eQVzz/h, for the isotope's tabulated quadrupole moment Q (Stone, IAEA, INDC(NDS)-0833, 2021).", "The gradient at Pd is what is left of large parts that cancel. In our repeats of gradients over 0.3 × 10²¹ V/m² that passed our other checks, our DFT code's and VASP's sizes differed by over a quarter at 3 of 36 sites of Pd and 12 of 55 of Pt.", "The gradients are those of the magnetic state, whose order, uneven filling of the orbitals or slight distortion can give a site a gradient or an asymmetry that the structure's symmetry forbids. Where it makes a site's atoms differ, the largest is given. An NQR line leaves out the hyperfine field of that order, which would split it.", "The remaining notes are on the crystal's structure and ground state.", "r²SCAN puts the magnetic metals Cr, Fe and Co too low in energy beside many of their compounds, so one that has been made can seem unstable, most of all where that element is among its competing phases.", "r²SCAN can give a metal moments that are too large, or that the real one lacks, and can choose the wrong order."], "caution": "Some of these results are doubtful; see the notes after them.", "values": {"sites": {"Ti": {"Vzz_1e21_V_per_m2": 0.87, "asymmetry": 0.0, "Vzz_axis": "along c", "isotope": "49Ti", "quadrupole_coupling_size_MHz": 5.22, "highest_NQR_line_MHz": 1.12}, "Fe": {"Vzz_1e21_V_per_m2": 3.92, "asymmetry": 0.0}, "Pd": {"Vzz_1e21_V_per_m2": -4.93, "asymmetry": 0.47, "isotope": "105Pd", "quadrupole_coupling_size_MHz": 78.6, "highest_NQR_line_MHz": 22.7}}}, "structure": {"cell": {"a": 3.858, "c": 3.832}, "sites": [["Ti", "1a", 0, 0, 0], ["Fe", "1c", 0.5, 0.5, 0], ["Pd", "2e", 0, 0.5, 0.5]], "relaxed_in": "r²SCAN", "starting_structure": "a calculated one from the Alexandria database"}, "ground_state": {"method": "r²SCAN", "program": "our DFT code", "energy_above_hull_meV_per_atom": 61, "magnetic_order": "ferrimagnetic"}, "notes_on_the_results": {"notes": ["At Fe and Pd, a coarser mesh of k-points may change the gradient by up to a quarter, or by 0.04 × 10²¹ V/m² where it is small."]}, "run_times": {"this_property": ["Our DFT code, r²SCAN single point with electric field gradients, 2 runs (4 atoms, spin-polarised): 39 s (6,750 k-points) and 48 s (17,640 k-points) on 16 vCPUs."]}}